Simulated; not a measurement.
{"formula": "CuP3O8", "space_group": "C2/m", "property": "dielectric response", "method": {"name": "r²SCAN perturbation theory, at 0 K", "program": "dft"}, "notes": ["Our six compounds of Cu had electronic permittivities 15 to 38% too high.", "The indices and the reflectance, at normal incidence, hold well below the gap and above the vibrations, and the polarisability is by Clausius and Mossotti's relation. A single permittivity is a mean over directions, and the single index and the reflectance follow from the mean electronic permittivity. The principal indices are listed lowest first, and the birefringence is their spread.", "Tensors have x along a and y in the plane of a and b, and a Born tensor is that of the atom at its site's listed position, with a row for each direction of the field. An element's sites are numbered in the structure's order.", "The listed frequencies are harmonic, at Γ and transverse, with each degenerate set given once, and a negative one is imaginary. Stability away from Γ wasn't calculated.", "The remaining notes are on the crystal's structure and ground state.", "r²SCAN binds monovalent Cu in oxides too weakly against divalent Cu and the metal, by about 0.1 eV for each Cu atom in our test against measurement. So it makes Cu₂O unstable against CuO and Cu, though the real one is stable.", "r²SCAN puts Cu's and Ag's filled d levels too high, so such a compound's gap is typically 0.8 to 1.5 eV too narrow, and can close."], "caution": "Some of these results are doubtful; see the notes after them.", "structure": {"cell": {"a": 7.655, "b": 4.846, "c": 8.036, "beta": 100.86}, "sites": [["Cu", "2a", 0, 0, 0], ["P", "2c", 0, 0, 0.5], ["P", "4i", 0.3156, 0, 0.3164], ["O", "4i", 0.2056, 0, 0.4593], ["O", "4i", 0.2182, 0, 0.1395], ["O", "8j", 0.0597, 0.2438, 0.6523]], "relaxed_in": "r²SCAN", "starting_structure": "a calculated one from the Open Quantum Materials Database"}, "values": {"static_permittivity": null, "electronic_permittivity": 2.75, "ionic_permittivity": null, "refractive_index": 1.66, "principal_refractive_indices": [1.627, 1.653, 1.695], "birefringence": 0.067, "reflectance_below_the_gap": 0.061, "electronic_polarisability_Å3_per_formula_unit": 12.9, "static_permittivity_tensor": null, "electronic_permittivity_tensor": [[2.76, 0, 0.11], [0, 2.73, 0], [0.11, 0, 2.76]], "born_charges_e": [{"site": "Cu", "mean": 0.88, "tensor": [[1.01, 0, 0.26], [0, 0.4, 0], [0.34, 0, 1.24]]}, {"site": "P1", "mean": 4.94, "tensor": [[5.2, 0, 0.89], [0, 5.48, 0], [-0.69, 0, 4.14]]}, {"site": "P2", "mean": 3.82, "tensor": [[3.86, 0, -0.09], [0, 3.92, 0], [0.48, 0, 3.68]]}, {"site": "O1", "mean": -1.78, "tensor": [[-2.67, 0, 0.82], [0, -1.14, 0], [0.72, 0, -1.55]]}, {"site": "O2", "mean": -1.32, "tensor": [[-1.24, 0, -0.57], [0, -0.82, 0], [-0.49, 0, -1.92]]}, {"site": "O3", "mean": -1.81, "tensor": [[-1.53, -0.78, -0.37], [-0.8, -2.45, -0.59], [-0.26, -0.63, -1.45]]}], "infrared_active_frequencies_cm-1": [91, 97, 212, 219, 312, 363, 434, 456, 509, 513, 574, 661, 662, 741, 968, 1021, 1091, 1249], "permittivity_that_each_adds": null, "other_optical_frequencies_cm-1": [-60, 188, 204, 307, 319, 472, 520, 530, 548, 585, 685, 906, 951, 1108, 1320], "highest_polar_longitudinal_frequency_cm-1": 1333}, "ground_state": {"method": "r²SCAN", "program": "dft", "energy_above_hull_meV_per_atom": 77, "magnetic_order": "none"}, "notes_on_the_results": {"notes": ["The static permittivity is too unsure to count as a result. A vibration at Γ is imaginary, at 60i cm⁻¹, so in r²SCAN the crystal would distort, unless zero-point motion or heat holds it. The ions' response holds only at a minimum. Moving the atoms along the vibration at 60i cm⁻¹ would lower the space group to P-1. As calculated, the static permittivity would be 6.93 along b, and from 4.80 to 5.92 in the plane of a and c, with a mean of 5.89.", "The lowest optical vibration's kinetic energy is 99% O, and the highest one's 61% O and 39% P.", "By site, the lowest vibration's kinetic energy is 82% O3 and 15% O2.", "The structure's symmetry forbids piezoelectricity.", "The remaining notes are on the crystal's structure and ground state.", "The crystal's relaxation moved far from the starting structure."], "on_the_method": {"known_error": "In our tests against measurements, in r²SCAN, electronic permittivities under 5, in transition metals' compounds, were typically 10% off (4 crystals)."}}, "run_times": {"this_property": ["r²SCAN DFPT Γ-point phonons, permittivity and Born charges with their ground state (12 atoms, 108 k-points, further k-points of its own for the field's response): 60 s on 16 vCPUs (Intel Xeon)."]}}